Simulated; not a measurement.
{"formula": "Pb3Po2Br2", "space_group": "C2/m", "property": "refractive index and optical absorption", "method": {"name": "r²SCAN with spin–orbit coupling, by independent particles, with the shift that would give HSE06's gap without the coupling, and without excitons, local fields or phonons", "program": "dft"}, "notes": ["Optical spectrum by independent particles, in the DFT code with r²SCAN and spin–orbit coupling, on the structure that r²SCAN+rVV10 relaxed, without excitons, local fields or phonons. Each transition is smeared by 0.1 eV, which limits how well an onset is placed.", "The remaining notes are on the crystal's structure and ground state.", "Nearly all the compounds of Po from which the hull is built are copies of like elements' compounds, so a missing competing phase is likelier than usual.", "Without spin–orbit coupling, the gap in r²SCAN+rVV10 of a compound of Pb, Bi or Po can be far wider than the real one, as it is in PbTe and Bi₂Te₃.", "With spin–orbit coupling a gap in r²SCAN+rVV10 is usually too narrow, so it needn't be nearer the real one than the gap without."], "caution": "Some of these results are doubtful; see the notes after them.", "structure": {"cell": {"a": 15.042, "b": 4.621, "c": 7.555, "beta": 101.52}, "sites": [["Pb", "2a", 0, 0, 0], ["Pb", "4i", 0.2599, 0, 0.7729], ["Po", "4i", 0.3831, 0, 0.1674], ["Br", "4i", 0.126, 0, 0.3649]], "relaxed_in": "r²SCAN+rVV10", "starting_structure": "a guess, made by putting other elements into another crystal's structure, with its cell estimated from like compounds, by learned potentials and a fit to DFT's volumes"}, "values": {"refractive_index_at_589_nm": null, "onset_of_direct_absorption_at_1_per_μm_eV": null}, "ground_state": {"method": "r²SCAN+rVV10", "program": "dft", "energy_above_hull_meV_per_atom": 47, "magnetic_order": "none"}, "notes_on_the_results": {"notes": ["Since the unshifted direct gap with the coupling is so narrow, none of the figures in these notes is given as a value.", "Every transition is moved up by 0.15 eV, which without the coupling would make the least direct gap 1.21 eV, as in HSE06. The coupling narrows r²SCAN's least direct gap by 0.94 eV, to 0.12 eV, which the shift makes 0.27 eV. It narrows r²SCAN's band gap by 0.96 eV, and the same change turns the 1.13 eV in HSE06 into 0.17 eV.", "Averaged over polarisations, absorption reaches 1 per μm (10⁴ cm⁻¹) at 0.27 eV, which is 0.10 eV above the band gap of 0.17 eV, and 10 per μm at 0.33 eV. At 589 nm (2.10 eV) it is 47 per μm.", "Some polarisation reaches 1 per μm at 0.27 eV, and at 1.20 eV all of them do, a spread of 0.94 eV. The first polarisation lies along b and the last nearly perpendicular to the ab plane, 90° apart. In between, the strongest absorption falls back to 1.9 per μm, at 0.60 eV.", "Up to 7 eV, the mean ε₂, smoothed by 0.1 eV, has peaks of 24 at 0.4 eV, 6.6 at 0.8 eV and 23 at 1.6 eV.", "With the ions held, the mean permittivity is 31.85 in the static limit, for a long-wave index of 5.64 and a birefringence of 4.709. At 589 nm the mean refractive index is 2.95 (2.91 along b, 2.68 along a and 3.87 perpendicular to the ab plane), with a birefringence of 1.185. That photon's energy lies above the direct gap, so the index there is the real part of a complex one, and can change fast with the wavelength. The mean index doesn't rise from 656 nm to 486, where it is 3.09 and 2.95, so it has no Abbe number.", "Sunlight (AM1.5G) offers 69.0 mA/cm² above the band gap of 0.17 eV, of which a film 500 nm thick on a mirror, with no reflection at its front, absorbs 67.1 by direct transitions. With only the radiative loss of a perfect absorber with that gap, the film's efficiency would be 0.8%.", "Without the coupling, by the same functional and shift, absorption would reach 1 per μm at 1.28 eV, which is 0.15 eV above its band gap of 1.13 eV; the spread between polarisations would be 0.81 eV; at 589 nm the absorption would be 28 per μm and the index 4.88; the film's efficiency would be 27.4%.", "The shift exceeds the unshifted direct gap with the coupling, so the strength of the absorption near the edge is uncertain. With the coupling the unshifted direct gap is under 0.15 eV. In this sum one k-point at so narrow a gap stands for its whole cell of the mesh, or is missed, so the absorption near the edge and the permittivity can be out several times over."], "on_the_method": {"known_error": "Our tests don't cover a spectrum that fails its checks."}}, "run_times": {"this_property": ["r²SCAN single point, 2 runs (7 atoms): 10 s (36 k-points) and 32 s (160 k-points) on 4 vCPUs (Intel Xeon).", "r²SCAN single point with band energies, 5 runs (7 atoms, 36 k-points): from 14 s (bands at 10 k-points) to 39 s (bands at 101 k-points) on 4 vCPUs (Intel Xeon), summing to 2.0 min.", "HSE06 single point with band energies (7 atoms, 72 k-points, bands at 6 k-points): 36 s on 16 vCPUs (Intel Xeon).", "r²SCAN+SOC single point with band energies (7 atoms, 36 k-points, with a search for the band edges over many further k-points): 3.3 min on 16 vCPUs (Intel Xeon).", "r²SCAN+SOC ground state and band symmetries (7 atoms, 144 k-points): 35 s on 16 vCPUs (AMD EPYC).", "r²SCAN+SOC single point with independent-particle optics (7 atoms, 225 k-points, 1,800-point k-mesh for the optics, 88 empty bands): 69 min on 16 vCPUs (Intel Xeon).", "r²SCAN single point with independent-particle optics (7 atoms, 225 k-points, 1,800-point k-mesh for the optics, 44 empty bands): 3.8 min on 16 vCPUs (Intel Xeon).", "r²SCAN single point with independent-particle optics (7 atoms, 72 k-points, 44 empty bands, k·p interpolation between the k-points): 6.5 min on 4 vCPUs (AMD EPYC).", "Together these used 21 vCPU-hours."]}}